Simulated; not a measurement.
{"material": "amorphous Ta₀.₇La₀.₃O₁.₆N₀.₄ on 4H-SiC", "family": "amorphous insulators on GaN and silicon carbide", "design": {"channel": "4H-SiC", "host": "Ta", "guest": "La", "share": 0.3, "nitrogen": 0.2}, "what": "one cell of amorphous Ta₀.₇La₀.₃O₁.₆N₀.₄", "formula": "La10Ta23N13O53", "method": "Quenched from the melt with the learned potential PET-MAD, which also gave the vibrations, and relaxed with its cell in r²SCAN (our DFT code). The gap with vibrations is from one snapshot, so its difference from the gap at rest is noisy. A gap is at Γ. It passes over one filled level for every 20 anions, and up to as many empty ones that are spread over fewer than ten atoms. The optical permittivity is from r²SCAN in VASP.", "check_against_measurements": {"summary": "Barriers for holes were compared with 18 photoemission values from three groups, mostly of simple oxides on GaN. A change of insulator within one group's values was 0.63 eV off, against 1.03 eV for predicting no change, but among the metal oxides alone it was hardly better than predicting no change. Barriers for electrons failed the same check (1.6 eV off, no better than no change), and oxynitrides, the interface's own dipole and the other properties are unchecked.", "properties": {"barrier for holes": {"bar": "missed, with an error in a change of 0.63 eV, where 0.5 was allowed and predicting no change gives 1.03", "least_change_taken_as_resolved": "0.65 eV"}}, "failed": {"barrier for electrons": "an error in a change of 1.63 eV, against a bar of 0.50 and 1.60 for predicting no change"}}, "known_limit": "Against 12 measured cases on GaN and SiC, ten of this method's conduction edges were within about 0.8 eV, as often high as low. MgO's was about 3 eV too low, and that of an oxide of Al and Ti 1.5 eV too high. So a change in the barrier for electrons between insulators was no better than predicting none.", "caveats": ["By our own rule, a cell is partly crystallised if its cations' strongest Bragg peak is over half a perfect crystal's. Glassy ones have 0.15 to 0.4 of it, and some lie between.", "The hybrid's gaps of these glasses can miss those of real films by about 2 eV either way. Silica's is 9.9 eV against a measured 8.9 (Afanas'ev and Stesmans, 2000), and MgO's barriers on GaN are 2.3 eV for holes and 0.1 for electrons, against a measured 1.2 and 2.8 (Supardan and colleagues, 2019)."], "quench_ps": 13.8, "partly_crystallised": false, "density_g_cm3": 7.292, "optical_permittivity_zz": 4.452, "gap_ev": {"r2scan": 2.979, "hse06": 3.804, "dielectric_dependent_pbe0": 4.352, "dielectric_dependent_pbe0_with_vibrations": 4.207}, "cations": {"La": {"anions_around": 7.3, "median_bond_angstrom": 2.528}, "Ta": {"anions_around": 5.565, "median_bond_angstrom": 1.988}}, "largest_force_left_ev_angstrom": 0.034, "structure_from_learned_potential": {"lattice_angstrom": [[11.448, 0.0, 0.0], [0.0, 11.448, 0.0], [0.0, 0.0, 11.448]], "sites_fractional": [["O", 0.5927, 0.688, 0.4901], ["Ta", 0.2157, 0.0317, 0.6722], ["N", 0.5944, 0.9798, 0.8438], ["O", 0.2308, 0.0217, 0.2758], ["Ta", 0.9614, 0.4761, 0.2487], ["Ta", 0.0081, 0.8996, 0.5484], ["N", 0.5556, 0.4249, 0.1269], ["Ta", 0.162, 0.6887, 0.5758], ["O", 0.3914, 0.327, 0.9873], ["O", 0.722, 0.456, 0.4191], ["La", 0.4254, 0.8118, 0.556], ["O", 0.6503, 0.5998, 0.2763], ["O", 0.8342, 0.4981, 0.1279], ["O", 0.6122, 0.2843, 0.5263], ["N", 0.7913, 0.0938, 0.7302], ["La", 0.677, 0.9694, 0.3861], ["Ta", 0.5714, 0.9834, 0.03], ["Ta", 0.4493, 0.0819, 0.8013], ["N", 0.7046, 0.7666, 0.7601], ["Ta", 0.3163, 0.4336, 0.8891], ["O", 0.3135, 0.1665, 0.7346], ["O", 0.6927, 0.8546, 0.0146], ["O", 0.5421, 0.6728, 0.0768], ["La", 0.7794, 0.1615, 0.1768], ["N", 0.0372, 0.0516, 0.6401], ["O", 0.1117, 0.5566, 0.3042], ["O", 0.1325, 0.5314, 0.5966], ["O", 0.4132, 0.07, 0.9604], ["O", 0.7803, 0.3153, 0.861], ["O", 0.1684, 0.269, 0.3358], ["O", 0.9788, 0.9799, 0.4073], ["N", 0.8319, 0.6132, 0.5699], ["La", 0.964, 0.8074, 0.2718], ["N", 0.7109, 0.5972, 0.9529], ["N", 0.9287, 0.7305, 0.044], ["N", 0.8451, 0.8836, 0.6046], ["O", 0.4674, 0.7351, 0.8806], ["O", 0.9194, 0.6273, 0.8162], ["O", 0.2401, 0.1161, 0.5111], ["Ta", 0.65, 0.5532, 0.1219], ["Ta", 0.2298, 0.3105, 0.1961], ["La", 0.5199, 0.4082, 0.3658], ["La", 0.0245, 0.1852, 0.4635], ["O", 0.789, 0.1573, 0.3946], ["O", 0.6177, 0.0132, 0.1837], ["N", 0.3645, 0.1989, 0.1971], ["Ta", 0.8778, 0.5894, 0.9767], ["O", 0.5569, 0.2031, 0.7808], ["Ta", 0.3385, 0.1061, 0.3707], ["Ta", 0.7358, 0.641, 0.4296], ["O", 0.1975, 0.897, 0.5745], ["O", 0.5972, 0.2455, 0.2476], ["O", 0.1029, 0.2983, 0.6067], ["O", 0.2719, 0.7131, 0.4313], ["O", 0.9218, 0.3521, 0.3394], ["O", 0.4515, 0.9946, 0.4034], ["O", 0.0079, 0.1965, 0.8641], ["Ta", 0.9474, 0.0566, 0.7875], ["La", 0.9883, 0.4256, 0.7073], ["O", 0.0524, 0.7653, 0.4485], ["O", 0.3182, 0.4466, 0.2187], ["O", 0.6045, 0.9457, 0.5841], ["La", 0.0899, 0.791, 0.8793], ["O", 0.6055, 0.1725, 0.0174], ["O", 0.3809, 0.4356, 0.7461], ["O", 0.2925, 0.7078, 0.669], ["O", 0.0365, 0.9474, 0.0527], ["La", 0.2355, 0.0175, 0.0772], ["Ta", 0.7115, 0.1777, 0.8608], ["O", 0.9212, 0.2639, 0.0898], ["O", 0.777, 0.7946, 0.3719], ["O", 0.1613, 0.9849, 0.8227], ["O", 0.3819, 0.962, 0.699], ["O", 0.4525, 0.882, 0.0727], ["Ta", 0.8637, 0.7238, 0.6835], ["N", 0.8058, 0.0745, 0.9751], ["Ta", 0.8742, 0.9262, 0.0221], ["O", 0.8693, 0.306, 0.5902], ["Ta", 0.6284, 0.7389, 0.9067], ["O", 0.2481, 0.8151, 0.0079], ["O", 0.8934, 0.6053, 0.32], ["O", 0.0872, 0.411, 0.1383], ["O", 0.3095, 0.5822, 0.9638], ["O", 0.1671, 0.2199, 0.0609], ["Ta", 0.3781, 0.721, 0.0362], ["Ta", 0.0353, 0.3047, 0.9896], ["Ta", 0.7583, 0.3037, 0.4749], ["Ta", 0.7064, 0.9362, 0.708], ["O", 0.8438, 0.9565, 0.1897], ["La", 0.2906, 0.3405, 0.5816], ["O", 0.1678, 0.3793, 0.8633], ["O", 0.3347, 0.678, 0.1951], ["N", 0.915, 0.9029, 0.8471], ["O", 0.3997, 0.255, 0.4251], ["O", 0.976, 0.4526, 0.9369], ["Ta", 0.2706, 0.5874, 0.3203], ["O", 0.3488, 0.4989, 0.4359], ["Ta", 0.5, 0.2646, 0.1123], ["N", 0.0384, 0.7598, 0.6725]]}, "structure_after_r2scan": {"lattice_angstrom": [[11.317, -0.035, 0.086], [-0.035, 11.64, 0.024], [0.086, 0.024, 11.377]], "sites_fractional": [["O", 0.5816, 0.6691, 0.5152], ["Ta", 0.2158, 0.0304, 0.6654], ["N", 0.5995, 0.9882, 0.8437], ["O", 0.2407, 0.0436, 0.2604], ["Ta", 0.9579, 0.4759, 0.2457], ["Ta", 0.0086, 0.8985, 0.5492], ["N", 0.5488, 0.434, 0.1267], ["Ta", 0.1582, 0.6867, 0.5826], ["O", 0.4231, 0.323, 0.9729], ["O", 0.7028, 0.454, 0.4217], ["La", 0.4526, 0.7678, 0.6535], ["O", 0.6342, 0.6013, 0.2803], ["O", 0.8297, 0.4982, 0.1254], ["O", 0.6031, 0.2562, 0.4948], ["N", 0.8053, 0.0872, 0.7257], ["La", 0.666, 0.9696, 0.3868], ["Ta", 0.5679, 0.9877, 0.0261], ["Ta", 0.4529, 0.0875, 0.7982], ["N", 0.6969, 0.7698, 0.7594], ["Ta", 0.3424, 0.439, 0.893], ["O", 0.3158, 0.1642, 0.7283], ["O", 0.6929, 0.861, 0.0122], ["O", 0.5431, 0.6805, 0.0773], ["La", 0.7971, 0.1542, 0.1666], ["N", 0.036, 0.047, 0.6384], ["O", 0.1052, 0.5568, 0.3134], ["O", 0.1229, 0.5329, 0.6018], ["O", 0.4191, 0.0784, 0.9615], ["O", 0.7918, 0.3125, 0.8329], ["O", 0.1621, 0.2685, 0.3323], ["O", 0.9824, 0.9733, 0.4049], ["N", 0.826, 0.6047, 0.5707], ["La", 0.9502, 0.7973, 0.2794], ["N", 0.7094, 0.5974, 0.9531], ["N", 0.931, 0.7241, 0.0396], ["N", 0.8406, 0.8762, 0.5962], ["O", 0.4706, 0.7344, 0.8707], ["O", 0.9097, 0.6206, 0.8092], ["O", 0.2306, 0.1061, 0.509], ["Ta", 0.6481, 0.5574, 0.1254], ["Ta", 0.2321, 0.3201, 0.1986], ["La", 0.5009, 0.4016, 0.3617], ["La", 0.0136, 0.1789, 0.4653], ["O", 0.7979, 0.1423, 0.3811], ["O", 0.6156, 0.0229, 0.1773], ["N", 0.3863, 0.2315, 0.211], ["Ta", 0.8795, 0.5856, 0.9732], ["O", 0.5679, 0.2025, 0.7699], ["Ta", 0.3378, 0.1228, 0.3696], ["Ta", 0.7198, 0.6306, 0.4363], ["O", 0.195, 0.8892, 0.5873], ["O", 0.6348, 0.264, 0.2377], ["O", 0.0819, 0.3013, 0.6089], ["O", 0.2768, 0.7053, 0.4527], ["O", 0.909, 0.3498, 0.3281], ["O", 0.4631, 0.0296, 0.3902], ["O", 0.0223, 0.2025, 0.8641], ["Ta", 0.9624, 0.0509, 0.803], ["La", 0.9472, 0.4196, 0.6944], ["O", 0.0564, 0.7646, 0.4481], ["O", 0.3136, 0.4603, 0.2265], ["O", 0.6005, 0.9426, 0.5912], ["La", 0.0945, 0.7835, 0.8687], ["O", 0.6252, 0.1741, 0.0101], ["O", 0.3954, 0.4554, 0.7436], ["O", 0.2635, 0.7044, 0.7091], ["O", 0.0413, 0.9396, 0.0509], ["La", 0.2309, 0.0171, 0.0658], ["Ta", 0.7212, 0.1753, 0.8486], ["O", 0.93, 0.2731, 0.0817], ["O", 0.7582, 0.7834, 0.376], ["O", 0.1456, 0.9958, 0.8252], ["O", 0.3788, 0.9589, 0.714], ["O", 0.4507, 0.8823, 0.0688], ["Ta", 0.8551, 0.7189, 0.6794], ["N", 0.8338, 0.0731, 0.9623], ["Ta", 0.878, 0.9198, 0.0185], ["O", 0.8483, 0.2973, 0.5659], ["Ta", 0.6313, 0.7395, 0.913], ["O", 0.2489, 0.8125, 0.0009], ["O", 0.8833, 0.5977, 0.3208], ["O", 0.0926, 0.4194, 0.1384], ["O", 0.3265, 0.5795, 0.978], ["O", 0.1802, 0.2284, 0.0632], ["Ta", 0.375, 0.722, 0.0479], ["Ta", 0.0504, 0.3124, 0.9821], ["Ta", 0.7467, 0.2938, 0.4418], ["Ta", 0.7157, 0.9391, 0.7043], ["O", 0.8402, 0.9459, 0.185], ["La", 0.2717, 0.3563, 0.5994], ["O", 0.1936, 0.3826, 0.8727], ["O", 0.3247, 0.6897, 0.2045], ["N", 0.9165, 0.895, 0.8428], ["O", 0.377, 0.2668, 0.4462], ["O", 0.9831, 0.4544, 0.9285], ["Ta", 0.2643, 0.5912, 0.3319], ["O", 0.3392, 0.4975, 0.4451], ["Ta", 0.5209, 0.2715, 0.11], ["N", 0.0263, 0.7582, 0.669]]}, "run_times": ["r²SCAN and HSE06 on the channel's crystal in our DFT code (8 atoms): 8 s on 16 vCPUs (Intel Xeon).", "melt, quench and vibrations of the glass with PET-MAD, 6 runs (99 atoms): 1,516 to 1,708 s each on 4 vCPUs (AMD EPYC).", "r²SCAN relaxation of the glass in our DFT code, 6 runs (99 atoms): 224 to 492 s each on 16 vCPUs (AMD EPYC, Intel Xeon).", "levels of the glass in our DFT code, once with HSE06 and twice with dielectric-dependent PBE0, 6 runs (99 atoms): 242 to 679 s each on 16 vCPUs (AMD EPYC, Intel Xeon).", "melt and quench of the insulator on the channel with PET-MAD, 10 runs (269 atoms): 747 to 1,552 s each on 16 vCPUs (AMD EPYC, Intel Xeon).", "r²SCAN relaxation of the stack in our DFT code, 10 runs (365 atoms): 240 to 671 s each on 16 vCPUs (AMD EPYC, Intel Xeon)."]}